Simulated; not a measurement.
{"series": "Binding of C₂H₈N₂, to give Ag(I) with n × ethylenediamine, at a net charge of +1", "what_changes": "the number of ligands, n", "about": "These values are gathered from the members' own records, and the series may have further members that aren't given here. A pair of members is compared in the methods that have both. The methods disagree on it if two put it in opposite orders, each by more than any stated margin, and it's otherwise too close to tell if one is within that margin. Signs are counted likewise. A percentage is null where the mean size is within the margin. Agreement between methods doesn't show that they're right.", "quantities": [{"quantity": "log₁₀ K of binding, with 12 outer waters", "methods_and_checks": ["Single points in def2-TZVPD and SMD water, with any CCSD(T) in a local approximation (DLPNO) and near its basis limit, on B3LYP-D4's structures and vibrations of the lowest forms that a learned potential proposed, at 25 °C. Any CCSD(T) has ωB97M-V's outer waters. All methods share their arrangements, which scatter by about 6 kJ/mol a solute, so small differences between members may be chance. Against 553 binding constants that were measured, or follow from measured constants, ωB97M-V's values with 12 outer waters were 2.5 powers of ten off on average (50% of their mean size), with a mean error of +1.8. The other methods' average misses were: PBE0-D3(BJ) 3.3, r²SCAN-D4 2.9, CCSD(T) 2.5 (on 131). Between like-charged cases that differ only in the ion or the ligand, the 2741 changes were off by 67% of their measured mean size, and 92% of the 1754 of a power of ten or more had the right sign. Within one oxidation state, the 2708 changes were off by 67% of their measured mean size, and 92% of the 1736 of a power of ten or more had the right sign. The check of ωB97M-V, whose marks were 2 powers of ten, 50% and 85%, was missed."], "members": [{"member": "n = 1", "note": "[Ag(H₂O)₄]⁺ + C₂H₈N₂ ⇌ [Ag(C₂H₈N₂)(H₂O)₂]⁺ + 2 H₂O. Its record lists a doubt.", "ωB97M-V": 4.8, "PBE0-D3(BJ)": 5.3, "r²SCAN-D4": 4.1}, {"member": "n = 2", "note": "[Ag(C₂H₈N₂)(H₂O)₂]⁺ + C₂H₈N₂ ⇌ [Ag(C₂H₈N₂)₂]⁺ + 2 H₂O. Its record lists a doubt.", "ωB97M-V": 5.8, "PBE0-D3(BJ)": 5.3, "r²SCAN-D4": 5.8, "CCSD(T)": 6.6}], "agreement": {"margin": 0.5, "all methods": {"on_each_member's_sign": {"agree": 2, "disagree": 0}, "on_each_pair's_order": {"agree": 0, "disagree": 0, "too_close_to_tell": 1}}, "PBE0-D3(BJ) against ωB97M-V": {"on_each_member's_sign": {"agree": 2, "disagree": 0}, "on_each_pair's_order": {"agree": 0, "disagree": 0, "too_close_to_tell": 1}, "mean_difference": 0.0, "mean_absolute_difference_as_percent_of_the_mean_size": 9.4, "mean_absolute_difference_in_changes_between_members_as_percent_of_their_mean_size": 100.0}, "r²SCAN-D4 against ωB97M-V": {"on_each_member's_sign": {"agree": 2, "disagree": 0}, "on_each_pair's_order": {"agree": 1, "disagree": 0}, "mean_difference": -0.35, "mean_absolute_difference_as_percent_of_the_mean_size": 6.6, "mean_absolute_difference_in_changes_between_members_as_percent_of_their_mean_size": 70.0}}}, {"quantity": "log₁₀ K of binding, with no outer waters", "methods_and_checks": ["Single points in def2-TZVPD and SMD water, with any CCSD(T) in a local approximation (DLPNO) and near its basis limit, on B3LYP-D4's structures and vibrations of the lowest forms that a learned potential proposed, at 25 °C. Each species' form was chosen by ωB97M-V, allowing for outer waters, and so needn't be its lowest without them, or in another method. Against 553 binding constants that were measured, or follow from measured constants, ωB97M-V's values with no outer waters were 9.3 powers of ten off on average (185% of their mean size), with a mean error of +9.3. The other methods' average misses were: PBE0-D3(BJ) 10.0, r²SCAN-D4 10.1, LC-ωPBE-D3(BJ) 10.4, CCSD(T) 9.1 (on 188). Between like-charged cases that differ only in the ion or the ligand, the 2741 changes were off by 121% of their measured mean size, and 93% of the 1754 of a power of ten or more had the right sign. Within one oxidation state, the 2708 changes were off by 120% of their measured mean size, and 93% of the 1736 of a power of ten or more had the right sign. The check of ωB97M-V, whose marks were 2 powers of ten, 50% and 85%, was missed."], "members": [{"member": "n = 1", "note": "[Ag(H₂O)₅]⁺ + C₂H₈N₂ ⇌ [Ag(C₂H₈N₂)(H₂O)₂]⁺ + 3 H₂O. Its record lists a doubt.", "ωB97M-V": 9.0, "PBE0-D3(BJ)": 10.3, "r²SCAN-D4": 9.3, "LC-ωPBE-D3(BJ)": 11.2, "CCSD(T)": 10.5}, {"member": "n = 2", "note": "[Ag(C₂H₈N₂)(H₂O)₂]⁺ + C₂H₈N₂ ⇌ [Ag(C₂H₈N₂)₂]⁺ + 2 H₂O. Its record lists a doubt.", "ωB97M-V": 6.8, "PBE0-D3(BJ)": 7.5, "r²SCAN-D4": 7.1, "LC-ωPBE-D3(BJ)": 8.3, "CCSD(T)": 7.7}], "agreement": {"margin": 0.5, "all methods": {"on_each_member's_sign": {"agree": 2, "disagree": 0}, "on_each_pair's_order": {"agree": 1, "disagree": 0}}, "PBE0-D3(BJ) against ωB97M-V": {"on_each_member's_sign": {"agree": 2, "disagree": 0}, "on_each_pair's_order": {"agree": 1, "disagree": 0}, "mean_difference": 1.0, "mean_absolute_difference_as_percent_of_the_mean_size": 12.7, "mean_absolute_difference_in_changes_between_members_as_percent_of_their_mean_size": 27.3}, "r²SCAN-D4 against ωB97M-V": {"on_each_member's_sign": {"agree": 2, "disagree": 0}, "on_each_pair's_order": {"agree": 1, "disagree": 0}, "mean_difference": 0.3, "mean_absolute_difference_as_percent_of_the_mean_size": 3.8, "mean_absolute_difference_in_changes_between_members_as_percent_of_their_mean_size": 0.0}, "LC-ωPBE-D3(BJ) against ωB97M-V": {"on_each_member's_sign": {"agree": 2, "disagree": 0}, "on_each_pair's_order": {"agree": 1, "disagree": 0}, "mean_difference": 1.85, "mean_absolute_difference_as_percent_of_the_mean_size": 23.4, "mean_absolute_difference_in_changes_between_members_as_percent_of_their_mean_size": 31.8}, "CCSD(T) against ωB97M-V": {"on_each_member's_sign": {"agree": 2, "disagree": 0}, "on_each_pair's_order": {"agree": 1, "disagree": 0}, "mean_difference": 1.2, "mean_absolute_difference_as_percent_of_the_mean_size": 15.2, "mean_absolute_difference_in_changes_between_members_as_percent_of_their_mean_size": 27.3}}}, {"quantity": "the product's shortest bond from the centre to that ligand, in Å", "methods_and_checks": ["B3LYP-D4 in C-PCM water, with no outer waters. Each species' form was chosen by ωB97M-V, allowing for outer waters, and so needn't be its lowest without them, or in another method."], "members": [{"member": "n = 1", "note": "In [Ag(C₂H₈N₂)(H₂O)₂]⁺.", "B3LYP-D4": 2.354}, {"member": "n = 2", "note": "In [Ag(C₂H₈N₂)₂]⁺.", "B3LYP-D4": 2.379}]}]}